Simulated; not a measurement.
{"formula": "B2O3", "space_group": "Cmc2_1", "property": "point defect", "of": {"defect": "N on O's site", "site": ["O", "8b", 0.2091, 0.1304, 0.3505]}, "method": {"name": "HSE06 supercell at one k-point, with the atoms held where r²SCAN left them after a search in PBEsol, and corrected for its size", "program": "VASP 6.6.1, with our DFT code for the band gap and the permittivities, and pydefect 0.10.1 for the correction"}, "notes": ["Only the nearest neighbours are listed, so longer bonds may be left out.", "The remaining notes are on the crystal's structure and ground state.", "The measured crystal that matches it was made under high pressure, and may be only metastable at normal pressure.", "A real form can lie above another if it is made at high pressure or temperature. DFT can also misrank two forms, as r²SCAN puts rutile above anatase, and hcp Co above bcc.", "The gap in r²SCAN is typically 20 to 30% too narrow, by our tests."], "caution": "Some of these results are doubtful; see the notes after them.", "values": {"host_band_gap_eV": 10.64, "stable_charges": [0, -1], "further_charges_may_be_stable": true, "transition_levels": [{"charges": "0/-1", "above_valence_band_eV": 3.11, "below_conduction_band_eV": 7.53}]}, "structure": {"cell": {"a": 7.809, "b": 4.617, "c": 4.132}, "sites": [["B", "8b", 0.1651, 0.1591, 0], ["O", "4a", 0, 0.2453, 0.9325], ["O", "8b", 0.2091, 0.1304, 0.3505]], "relaxed_in": "r²SCAN", "starting_structure": "a measured one from the Crystallography Open Database"}, "ground_state": {"method": "r²SCAN", "program": "our DFT code", "energy_above_hull_meV_per_atom": 11, "magnetic_order": "none"}, "notes_on_the_results": {"notes": ["Charges from +1 to −1 were calculated, in a supercell of 120 atoms whose images lie 10.0 Å apart. There, at one mean-value k-point, away from Γ, VASP relaxed ten defect structures with PBEsol, and then, with r²SCAN, the best at each charge that the defect held. A relaxation stops, often at its first step in the second functional, once it is predicted to gain under 4 meV more in the first or 8 meV in the second, and that gain is counted. One that runs out of steps may have up to 50 meV left. The size correction (after Kumagai and Oba) uses a static permittivity of 6.1 to 6.3 by axis. Of two sites it is on the one that is lowest at a charge of −1, by 1.78 eV in PBEsol. Its other charges were started only there, and on another site its levels may differ.", "VASP then ran HSE06 on three of the defect's structures and on the perfect cell, with the atoms held. Those are the states that were stable in r²SCAN or might become so, and the hybrid hasn't tested any other charge. The valence-band top is the perfect cell's highest level, moved by r²SCAN's step from its k-point to the true top, and the gap of 10.6 eV is HSE06's by our DFT code.", "The study in r²SCAN has these doubts. At a charge of +1, but for the move of the valence-band top to HSE06's, holes are bound hardly more deeply than in the perfect crystal, if at all, and may lie on the host. So that charge isn't counted. Whether a charge more positive than 0 is stable isn't known, since that turns on an energy that this method can't give. The hybrid ran only on its structures, so a level beside a charge of +1 isn't settled here either.", "As the Fermi level rises through the gap, the defect's charge goes from 0 to −1. (0/−1) lies 3.11 eV above the valence-band top and 7.53 eV below the conduction-band bottom. No positive state was found to be stable in the gap (though the crossing (+1/0) lies only 0.13 eV inside the valence band).", "Counting from the valence-band top, the study from r²SCAN's energies, in the same gap, has (+1/0) at 0.45 eV; (0/−1) at 3.20 eV. Not all of that study's levels are settled.", "At a charge of −1, it has 3 B at 1.45 Å, where O had 3 B at 1.51 Å. At a charge of 0, with one unpaired electron and 73% of the atoms' spin on one N, it has 3 B at 1.52 Å, where O had 3 B at 1.51 Å.", "At a charge of +1, HSE06 leaves a force of 0.9 eV/Å, net of any in the perfect cell, on an atom of a localised state that misses being stable by 0.13 eV, so that state might gain up to some tenths of an eV by relaxing.", "HSE06 often makes so wide a gap too narrow, by a few tenths of an eV or, in the widest, by over 2 eV, so levels may lie further from one edge or both than is given, and one just inside the true gap may be missed.", "The remaining notes are on the crystal's structure and ground state.", "The crystal lies 11 meV per atom above another structure of this formula, a measured one (COD 1510796) in space group P3_121."], "on_the_method": {"known_error": "Only two deep acceptors' levels were checked, which were 0.06 and 0.13 eV deeper than measured."}}, "run_times": {"this_property": ["Our DFT code, r²SCAN single point (10 atoms, 120 k-points): 6 s on 4 vCPUs (AMD EPYC).", "Our DFT code, HSE06 single point with band energies (10 atoms, 64 k-points, bands at 4 k-points): 16 s on 16 vCPUs (AMD EPYC).", "Our DFT code, r²SCAN single point with band energies (10 atoms, 7×7×7 k-mesh, bands at 4 k-points): 8 s on 4 vCPUs (AMD EPYC).", "Our DFT code, r²SCAN DFPT Γ-point phonons, permittivity and Born charges with their ground state (10 atoms, 120 k-points, further k-points of its own for the field's response): 11 s on 16 vCPUs (AMD EPYC).", "pydefect, finite-size charge corrections, 11 runs: 2 to 3 s each on 4 vCPUs, summing to 28 s.", "Its runs, timed or not, include those on the perfect crystal, and the semilocal search for the defect's structures."]}}